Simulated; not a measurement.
{"material": "amorphous Ta₀.₉Er₀.₁O₂.₄ on GaN", "family": "amorphous insulators on GaN and silicon carbide", "design": {"channel": "GaN", "host": "Ta", "guest": "Er", "share": 0.1, "nitrogen": 0}, "what": "one periodic stack of amorphous Ta₀.₉Er₀.₁O₂.₄ and GaN(0001), with two interfaces", "formula": "Er3Ga120Ta27H18N120O81", "method": "Quenched from the melt with the learned potential PET-MAD, and partly relaxed in r²SCAN (our DFT code) with the channel's inner planes held. The barriers use this stack's line-up, HSE06 edges for the channel, and dielectric-dependent PBE0 edges for the vibrating glass. The channel is two mirrored halves, whose backs are capped with hydrogen and face each other across a gap.", "check_against_measurements": {"summary": "Barriers for holes were compared with 18 photoemission values from three groups, mostly of simple oxides on GaN. A change of insulator within one group's values was 0.63 eV off, against 1.03 eV for predicting no change, but among the metal oxides alone it was hardly better than predicting no change. Barriers for electrons failed the same check (1.6 eV off, no better than no change), and oxynitrides, the interface's own dipole and the other properties are unchecked.", "properties": {"barrier for holes": {"bar": "missed, with an error in a change of 0.63 eV, where 0.5 was allowed and predicting no change gives 1.03", "least_change_taken_as_resolved": "0.65 eV"}}, "failed": {"barrier for electrons": "an error in a change of 1.63 eV, against a bar of 0.50 and 1.60 for predicting no change"}}, "known_limit": "Against 12 measured cases on GaN and SiC, ten of this method's conduction edges were within about 0.8 eV, as often high as low. MgO's was about 3 eV too low, and that of an oxide of Al and Ti 1.5 eV too high. So a change in the barrier for electrons between insulators was no better than predicting none. Where our DFT code holds a lanthanide's 4f shell in the core, it uses pslibrary's PAW files with an added f projector. That projector was set by agreement with VASP, so a repeat in VASP isn't wholly independent.", "caveats": ["The learned potential treated Er as Y. DFT has Er with its 4f shell in the core, so the edges leave out any 4f levels.", "By our own rule, a cell is partly crystallised if its cations' strongest Bragg peak is over half a perfect crystal's. Glassy ones have 0.15 to 0.4 of it, and some lie between.", "The hybrid's gaps of these glasses can miss those of real films by about 2 eV either way. Silica's is 9.9 eV against a measured 8.9 (Afanas'ev and Stesmans, 2000), and MgO's barriers on GaN are 2.3 eV for holes and 0.1 for electrons, against a measured 1.2 and 2.8 (Supardan and colleagues, 2019)."], "against_photoemission": "This very pair wasn't compared. In the check's Ta₂O₅ on GaN, the insulator's conduction edge over the channel's valence edge is 0.78 eV above one group's measured value, and the barrier for holes is 0.44 eV above one group's measured value. This design may miss by another amount.", "quench_ps": 13.8, "partly_crystallised": false, "strongest_bragg_peak_of_the_cations": 0.282, "barriers_ev": {"electrons": 1.434, "holes": 1.035}, "r2scan_gap_at_one_k_point_ev": 2.431, "largest_force_left_ev_angstrom": 0.129, "structure_from_learned_potential": {"lattice_angstrom": [[9.567, 5.524, 0.0], [-9.567, 5.524, 0.0], [0.0, 0.0, 46.968]], "sites_fractional": [["Ga", 0.9963, 0.5023, 0.5949], ["Ga", 0.165, 0.8339, 0.5974], ["Ga", 0.9982, 0.0, 0.5988], ["Ga", 0.158, 0.3401, 0.6006], ["Ga", 0.3312, 0.6689, 0.5953], ["Ga", 0.3298, 0.1656, 0.5943], ["Ga", 0.4935, 0.4952, 0.5976], ["Ga", 0.6622, 0.8303, 0.5966], ["Ga", 0.4949, 0.9985, 0.5983], ["Ga", 0.6648, 0.3317, 0.5966], ["Ga", 0.8294, 0.6654, 0.596], ["Ga", 0.8306, 0.1669, 0.5982], ["N", 0.1644, 0.6691, 0.5825], ["N", 0.3311, 0.9984, 0.5827], ["N", 0.1616, 0.1725, 0.5851], ["N", 0.3288, 0.4986, 0.5848], ["N", 0.4998, 0.8354, 0.5832], ["N", 0.4982, 0.3332, 0.5836], ["N", 0.6597, 0.6627, 0.5834], ["N", 0.8316, 0.9974, 0.5846], ["N", 0.6617, 0.1638, 0.584], ["N", 0.8273, 0.4995, 0.5828], ["N", 0.9977, 0.8333, 0.5843], ["N", 0.9944, 0.333, 0.5833], ["Ga", 0.1664, 0.6675, 0.5415], ["Ga", 0.3336, 0.9991, 0.5417], ["Ga", 0.1649, 0.1679, 0.5428], ["Ga", 0.3323, 0.499, 0.5426], ["Ga", 0.5004, 0.8343, 0.5419], ["Ga", 0.5004, 0.3339, 0.5419], ["Ga", 0.6654, 0.6661, 0.542], ["Ga", 0.8335, 0.9998, 0.5427], ["Ga", 0.666, 0.1657, 0.5425], ["Ga", 0.8324, 0.4998, 0.5416], ["Ga", 0.0002, 0.8338, 0.5424], ["Ga", 0.9996, 0.3327, 0.5422], ["N", 0.0, 0.5, 0.5285], ["N", 0.1667, 0.8333, 0.5285], ["N", 0.0, 0.0, 0.5285], ["N", 0.1667, 0.3333, 0.5285], ["N", 0.3333, 0.6667, 0.5285], ["N", 0.3333, 0.1667, 0.5285], ["N", 0.5, 0.5, 0.5285], ["N", 0.6667, 0.8333, 0.5285], ["N", 0.5, 0.0, 0.5285], ["N", 0.6667, 0.3333, 0.5285], ["N", 0.8333, 0.6667, 0.5285], ["N", 0.8333, 0.1667, 0.5285], ["Ga", 0.0, 0.5, 0.4868], ["Ga", 0.1667, 0.8333, 0.4868], ["Ga", 0.0, 0.0, 0.4868], ["Ga", 0.1667, 0.3333, 0.4868], ["Ga", 0.3333, 0.6667, 0.4868], ["Ga", 0.3333, 0.1667, 0.4868], ["Ga", 0.5, 0.5, 0.4868], ["Ga", 0.6667, 0.8333, 0.4868], ["Ga", 0.5, 0.0, 0.4868], ["Ga", 0.6667, 0.3333, 0.4868], ["Ga", 0.8333, 0.6667, 0.4868], ["Ga", 0.8333, 0.1667, 0.4868], ["N", 0.1667, 0.6667, 0.4732], ["N", 0.3333, 1.0, 0.4732], ["N", 0.1667, 0.1667, 0.4732], ["N", 0.3333, 0.5, 0.4732], ["N", 0.5, 0.8333, 0.4732], ["N", 0.5, 0.3333, 0.4732], ["N", 0.6667, 0.6667, 0.4732], ["N", 0.8333, 1.0, 0.4732], ["N", 0.6667, 0.1667, 0.4732], ["N", 0.8333, 0.5, 0.4732], ["N", 0.0, 0.8333, 0.4732], ["N", 1.0, 0.3333, 0.4732], ["Ga", 0.1667, 0.6667, 0.4315], ["Ga", 0.3333, 1.0, 0.4315], ["Ga", 0.1667, 0.1667, 0.4315], ["Ga", 0.3333, 0.5, 0.4315], ["Ga", 0.5, 0.8333, 0.4315], ["Ga", 0.5, 0.3333, 0.4315], ["Ga", 0.6667, 0.6667, 0.4315], ["Ga", 0.8333, 1.0, 0.4315], ["Ga", 0.6667, 0.1667, 0.4315], ["Ga", 0.8333, 0.5, 0.4315], ["Ga", 0.0, 0.8333, 0.4315], ["Ga", 1.0, 0.3333, 0.4315], ["N", 0.0, 0.5, 0.4179], ["N", 0.1667, 0.8333, 0.4179], ["N", 0.0, 0.0, 0.4179], ["N", 0.1667, 0.3333, 0.4179], ["N", 0.3333, 0.6667, 0.4179], ["N", 0.3333, 0.1667, 0.4179], ["N", 0.5, 0.5, 0.4179], ["N", 0.6667, 0.8333, 0.4179], ["N", 0.5, 0.0, 0.4179], ["N", 0.6667, 0.3333, 0.4179], ["N", 0.8333, 0.6667, 0.4179], ["N", 0.8333, 0.1667, 0.4179], ["Ga", 0.0, 0.5, 0.3762], ["Ga", 0.1667, 0.8333, 0.3762], ["Ga", 0.0, 0.0, 0.3762], ["Ga", 0.1667, 0.3333, 0.3762], ["Ga", 0.3333, 0.6667, 0.3762], ["Ga", 0.3333, 0.1667, 0.3762], ["Ga", 0.5, 0.5, 0.3762], ["Ga", 0.6667, 0.8333, 0.3762], ["Ga", 0.5, 0.0, 0.3762], ["Ga", 0.6667, 0.3333, 0.3762], ["Ga", 0.8333, 0.6667, 0.3762], ["Ga", 0.8333, 0.1667, 0.3762], ["N", 0.1667, 0.6667, 0.3626], ["N", 0.3333, 1.0, 0.3626], ["N", 0.1667, 0.1667, 0.3626], ["N", 0.3333, 0.5, 0.3626], ["N", 0.5, 0.8333, 0.3626], ["N", 0.5, 0.3333, 0.3626], ["N", 0.6667, 0.6667, 0.3626], ["N", 0.8333, 1.0, 0.3626], ["N", 0.6667, 0.1667, 0.3626], ["N", 0.8333, 0.5, 0.3626], ["N", 0.0, 0.8333, 0.3626], ["N", 1.0, 0.3333, 0.3626], ["H", 0.3333, 1.0, 0.3408], ["H", 0.1667, 0.1667, 0.3408], ["H", 0.3333, 0.5, 0.3408], ["H", 0.5, 0.8333, 0.3408], ["H", 0.6667, 0.6667, 0.3408], ["H", 0.6667, 0.1667, 0.3408], ["H", 0.8333, 0.5, 0.3408], ["H", 0.0, 0.8333, 0.3408], ["H", 1.0, 0.3333, 0.3408], ["Ga", 0.0021, 0.4976, 0.0017], ["Ga", 0.1666, 0.8328, 0.0028], ["Ga", 0.0018, 0.9989, 0.0004], ["Ga", 0.1715, 0.3359, 0.0048], ["Ga", 0.3389, 0.6721, 0.0028], ["Ga", 0.3312, 0.1666, 0.9983], ["Ga", 0.5036, 0.5033, 0.9996], ["Ga", 0.6664, 0.835, 0.9981], ["Ga", 0.5027, 0.0017, 0.9983], ["Ga", 0.6644, 0.3356, 0.9998], ["Ga", 0.833, 0.666, 0.9986], ["Ga", 0.8407, 0.1711, 0.9993], ["N", 0.1676, 0.6657, 0.0151], ["N", 0.3358, 0.0016, 0.0128], ["N", 0.1662, 0.164, 0.0145], ["N", 0.3405, 0.5059, 0.0146], ["N", 0.5052, 0.8392, 0.0144], ["N", 0.4968, 0.3328, 0.0134], ["N", 0.6705, 0.6712, 0.013], ["N", 0.8346, 0.0014, 0.0122], ["N", 0.6709, 0.1699, 0.0123], ["N", 0.8347, 0.5009, 0.0129], ["N", 0.9982, 0.8311, 0.0143], ["N", 0.0011, 0.333, 0.0155], ["Ga", 0.1667, 0.6663, 0.0561], ["Ga", 0.3347, 0.001, 0.0548], ["Ga", 0.1668, 0.165, 0.0557], ["Ga", 0.3356, 0.5016, 0.056], ["Ga", 0.5017, 0.8351, 0.0554], ["Ga", 0.4992, 0.333, 0.0549], ["Ga", 0.6676, 0.6679, 0.0547], ["Ga", 0.8332, 0.0, 0.0545], ["Ga", 0.6673, 0.167, 0.0544], ["Ga", 0.8333, 0.5005, 0.0549], ["Ga", 0.9989, 0.8325, 0.0555], ["Ga", 0.9991, 0.3328, 0.0563], ["N", 0.0, 0.5, 0.0689], ["N", 0.1667, 0.8333, 0.0689], ["N", 0.0, 0.0, 0.0689], ["N", 0.1667, 0.3333, 0.0689], ["N", 0.3333, 0.6667, 0.0689], ["N", 0.3333, 0.1667, 0.0689], ["N", 0.5, 0.5, 0.0689], ["N", 0.6667, 0.8333, 0.0689], ["N", 0.5, 0.0, 0.0689], ["N", 0.6667, 0.3333, 0.0689], ["N", 0.8333, 0.6667, 0.0689], ["N", 0.8333, 0.1667, 0.0689], ["Ga", 0.0, 0.5, 0.1106], ["Ga", 0.1667, 0.8333, 0.1106], ["Ga", 0.0, 0.0, 0.1106], ["Ga", 0.1667, 0.3333, 0.1106], ["Ga", 0.3333, 0.6667, 0.1106], ["Ga", 0.3333, 0.1667, 0.1106], ["Ga", 0.5, 0.5, 0.1106], ["Ga", 0.6667, 0.8333, 0.1106], ["Ga", 0.5, 0.0, 0.1106], ["Ga", 0.6667, 0.3333, 0.1106], ["Ga", 0.8333, 0.6667, 0.1106], ["Ga", 0.8333, 0.1667, 0.1106], ["N", 0.1667, 0.6667, 0.1242], ["N", 0.3333, 1.0, 0.1242], ["N", 0.1667, 0.1667, 0.1242], ["N", 0.3333, 0.5, 0.1242], ["N", 0.5, 0.8333, 0.1242], ["N", 0.5, 0.3333, 0.1242], ["N", 0.6667, 0.6667, 0.1242], ["N", 0.8333, 1.0, 0.1242], ["N", 0.6667, 0.1667, 0.1242], ["N", 0.8333, 0.5, 0.1242], ["N", 0.0, 0.8333, 0.1242], ["N", 1.0, 0.3333, 0.1242], ["Ga", 0.1667, 0.6667, 0.1659], ["Ga", 0.3333, 1.0, 0.1659], ["Ga", 0.1667, 0.1667, 0.1659], ["Ga", 0.3333, 0.5, 0.1659], ["Ga", 0.5, 0.8333, 0.1659], ["Ga", 0.5, 0.3333, 0.1659], ["Ga", 0.6667, 0.6667, 0.1659], ["Ga", 0.8333, 1.0, 0.1659], ["Ga", 0.6667, 0.1667, 0.1659], ["Ga", 0.8333, 0.5, 0.1659], ["Ga", 0.0, 0.8333, 0.1659], ["Ga", 1.0, 0.3333, 0.1659], ["N", 0.0, 0.5, 0.1795], ["N", 0.1667, 0.8333, 0.1795], ["N", 0.0, 0.0, 0.1795], ["N", 0.1667, 0.3333, 0.1795], ["N", 0.3333, 0.6667, 0.1795], ["N", 0.3333, 0.1667, 0.1795], ["N", 0.5, 0.5, 0.1795], ["N", 0.6667, 0.8333, 0.1795], ["N", 0.5, 0.0, 0.1795], ["N", 0.6667, 0.3333, 0.1795], ["N", 0.8333, 0.6667, 0.1795], ["N", 0.8333, 0.1667, 0.1795], ["Ga", 0.0, 0.5, 0.2212], ["Ga", 0.1667, 0.8333, 0.2212], ["Ga", 0.0, 0.0, 0.2212], ["Ga", 0.1667, 0.3333, 0.2212], ["Ga", 0.3333, 0.6667, 0.2212], ["Ga", 0.3333, 0.1667, 0.2212], ["Ga", 0.5, 0.5, 0.2212], ["Ga", 0.6667, 0.8333, 0.2212], ["Ga", 0.5, 0.0, 0.2212], ["Ga", 0.6667, 0.3333, 0.2212], ["Ga", 0.8333, 0.6667, 0.2212], ["Ga", 0.8333, 0.1667, 0.2212], ["N", 0.1667, 0.6667, 0.2348], ["N", 0.3333, 1.0, 0.2348], ["N", 0.1667, 0.1667, 0.2348], ["N", 0.3333, 0.5, 0.2348], ["N", 0.5, 0.8333, 0.2348], ["N", 0.5, 0.3333, 0.2348], ["N", 0.6667, 0.6667, 0.2348], ["N", 0.8333, 1.0, 0.2348], ["N", 0.6667, 0.1667, 0.2348], ["N", 0.8333, 0.5, 0.2348], ["N", 0.0, 0.8333, 0.2348], ["N", 1.0, 0.3333, 0.2348], ["H", 0.3333, 1.0, 0.2565], ["H", 0.1667, 0.1667, 0.2565], ["H", 0.3333, 0.5, 0.2565], ["H", 0.5, 0.8333, 0.2565], ["H", 0.6667, 0.6667, 0.2565], ["H", 0.6667, 0.1667, 0.2565], ["H", 0.8333, 0.5, 0.2565], ["H", 0.0, 0.8333, 0.2565], ["H", 1.0, 0.3333, 0.2565], ["O", 0.0227, 0.9939, 0.6383], ["O", 0.2988, 0.1874, 0.8812], ["Ta", 0.5557, 0.4649, 0.7513], ["O", 0.6245, 0.004, 0.911], ["Ta", 0.0923, 0.4282, 0.7363], ["O", 0.6417, 0.8401, 0.9593], ["Ta", 0.2124, 0.2354, 0.7841], ["O", 0.3437, 0.714, 0.9642], ["O", 0.1242, 0.9198, 0.85], ["Er", 0.1768, 0.8037, 0.8779], ["Ta", 0.9144, 0.4762, 0.8878], ["Ta", 0.1852, 0.0479, 0.6591], ["O", 0.0364, 0.4909, 0.9625], ["O", 0.8228, 0.1535, 0.6362], ["O", 0.1915, 0.5102, 0.9214], ["O", 0.0587, 0.9933, 0.7012], ["O", 0.8529, 0.8804, 0.851], ["Ta", 0.8708, 0.9329, 0.7121], ["O", 0.6655, 0.326, 0.636], ["O", 0.1718, 0.9595, 0.916], ["O", 0.8769, 0.2052, 0.9593], ["O", 0.713, 0.5953, 0.838], ["O", 0.2529, 0.9523, 0.686], ["O", 0.0276, 0.6608, 0.9175], ["Ta", 0.8228, 0.3899, 0.7613], ["O", 0.6524, 0.5005, 0.6808], ["O", 0.3957, 0.0037, 0.7344], ["O", 0.9208, 0.3257, 0.908], ["O", 0.321, 0.1429, 0.6328], ["O", 0.139, 0.3853, 0.6383], ["O", 0.7903, 0.3838, 0.8562], ["O", 0.9296, 0.6566, 0.8703], ["O", 0.0855, 0.1643, 0.853], ["O", 0.9939, 0.5249, 0.6329], ["Er", 0.7036, 0.2039, 0.9334], ["O", 0.2486, 0.1383, 0.8181], ["O", 0.2579, 0.37, 0.8132], ["Er", 0.6736, 0.0023, 0.6615], ["O", 0.4938, 0.4914, 0.6384], ["O", 0.6456, 0.8062, 0.637], ["O", 0.7833, 0.0384, 0.7069], ["O", 0.4611, 0.3138, 0.9204], ["O", 0.0311, 0.0988, 0.7947], ["O", 0.18, 0.3371, 0.7546], ["Ta", 0.67, 0.4129, 0.8315], ["O", 0.4811, 0.9731, 0.6381], ["O", 0.4707, 0.2469, 0.6795], ["Ta", 0.5807, 0.0446, 0.7262], ["O", 0.8553, 0.8571, 0.7469], ["O", 0.1775, 0.3452, 0.9666], ["O", 0.4326, 0.3442, 0.7769], ["O", 0.7083, 0.6105, 0.7734], ["O", 0.1333, 0.7936, 0.9637], ["O", 0.9644, 0.8355, 0.8026], ["O", 0.4761, 0.6998, 0.9079], ["O", 0.8352, 0.6642, 0.9581], ["O", 0.2286, 0.2319, 0.674], ["Ta", 0.988, 0.8218, 0.9385], ["O", 0.1033, 0.5565, 0.8756], ["O", 0.1167, 0.2089, 0.9194], ["Ta", 0.0359, 0.9994, 0.831], ["O", 0.0736, 0.8113, 0.7443], ["O", 0.1865, 0.8612, 0.6371], ["Ta", 0.6776, 0.3378, 0.6743], ["O", 0.0767, 0.3646, 0.6996], ["Ta", 0.3132, 0.6097, 0.8846], ["Ta", 0.7995, 0.7164, 0.8725], ["O", 0.4586, 0.8472, 0.6885], ["Ta", 0.1735, 0.663, 0.943], ["Ta", 0.9051, 0.7314, 0.7712], ["O", 0.308, 0.7897, 0.9154], ["O", 0.3251, 0.6992, 0.6333], ["Ta", 0.0567, 0.3235, 0.9379], ["O", 0.9556, 0.4887, 0.7311], ["O", 0.6867, 0.1789, 0.7514], ["Ta", 0.2094, 0.9727, 0.7275], ["O", 0.3401, 0.7502, 0.8607], ["O", 0.7555, 0.7895, 0.6879], ["O", 0.7547, 0.4217, 0.9124], ["O", 0.5296, 0.6222, 0.7401], ["O", 0.7964, 0.6655, 0.6348], ["O", 0.3227, 0.4614, 0.8673], ["O", 0.8937, 0.8281, 0.9064], ["Ta", 0.4115, 0.3772, 0.6809], ["O", 0.9954, 0.9604, 0.9616], ["O", 0.5233, 0.0121, 0.9592], ["Ta", 0.3127, 0.8172, 0.659], ["Ta", 0.0548, 0.4585, 0.6629], ["O", 0.5372, 0.5201, 0.9612], ["Ta", 0.6551, 0.6546, 0.6567], ["Ta", 0.4451, 0.6951, 0.7176], ["O", 0.9255, 0.5765, 0.7795], ["Ta", 0.62, 0.4678, 0.9329], ["O", 0.4874, 0.3258, 0.8416], ["O", 0.416, 0.3791, 0.7197], ["O", 0.4652, 0.5946, 0.6847], ["O", 0.2658, 0.6083, 0.7329], ["O", 0.2208, 0.1072, 0.7512], ["O", 0.9513, 0.3286, 0.7673], ["Ta", 0.2589, 0.1578, 0.9209], ["O", 0.6574, 0.3452, 0.9608], ["O", 0.6998, 0.3571, 0.7961], ["O", 0.6276, 0.1471, 0.6907], ["O", 0.2989, 0.1533, 0.9601], ["Ta", 0.5185, 0.8549, 0.9341], ["O", 0.1759, 0.6404, 0.6778], ["O", 0.6597, 0.5933, 0.8995], ["Ta", 0.2843, 0.284, 0.8479], ["O", 0.6773, 0.404, 0.7365], ["O", 0.8662, 0.3915, 0.6784], ["O", 0.5545, 0.8684, 0.7383]]}, "structure_after_r2scan": {"lattice_angstrom": [[9.567, 5.524, 0.0], [-9.567, 5.524, 0.0], [0.0, 0.0, 46.968]], "sites_fractional": [["Ga", 0.9969, 0.5017, 0.595], ["Ga", 0.1661, 0.8332, 0.5972], ["Ga", 0.9998, 0.9997, 0.5987], ["Ga", 0.159, 0.3396, 0.6003], ["Ga", 0.3321, 0.6684, 0.5954], ["Ga", 0.3307, 0.1652, 0.5943], ["Ga", 0.4946, 0.4953, 0.5977], ["Ga", 0.6635, 0.8303, 0.597], ["Ga", 0.4958, 0.998, 0.5983], ["Ga", 0.6656, 0.3312, 0.5969], ["Ga", 0.8303, 0.6651, 0.596], ["Ga", 0.8315, 0.1665, 0.5985], ["N", 0.1654, 0.6685, 0.5825], ["N", 0.3321, 0.998, 0.5827], ["N", 0.1627, 0.172, 0.585], ["N", 0.33, 0.4985, 0.5846], ["N", 0.5011, 0.8351, 0.5833], ["N", 0.4993, 0.3332, 0.5837], ["N", 0.6607, 0.6629, 0.5835], ["N", 0.8328, 0.9971, 0.5847], ["N", 0.6627, 0.1636, 0.5841], ["N", 0.828, 0.499, 0.5829], ["N", 0.9989, 0.8329, 0.5842], ["N", 0.9952, 0.3328, 0.5833], ["Ga", 0.1666, 0.6675, 0.5416], ["Ga", 0.3338, 0.999, 0.5417], ["Ga", 0.1651, 0.1679, 0.5428], ["Ga", 0.3324, 0.499, 0.5426], ["Ga", 0.5007, 0.8344, 0.542], ["Ga", 0.5007, 0.334, 0.542], ["Ga", 0.6655, 0.6662, 0.5421], ["Ga", 0.8335, 0.9997, 0.5428], ["Ga", 0.6661, 0.1658, 0.5426], ["Ga", 0.8324, 0.4998, 0.5417], ["Ga", 0.0003, 0.8337, 0.5424], ["Ga", 0.9995, 0.3327, 0.5422], ["N", 0.0, 0.5, 0.5285], ["N", 0.1667, 0.8333, 0.5285], ["N", 0.0, 0.0, 0.5285], ["N", 0.1667, 0.3333, 0.5285], ["N", 0.3333, 0.6667, 0.5285], ["N", 0.3333, 0.1667, 0.5285], ["N", 0.5, 0.5, 0.5285], ["N", 0.6667, 0.8333, 0.5285], ["N", 0.5, 0.0, 0.5285], ["N", 0.6667, 0.3333, 0.5285], ["N", 0.8333, 0.6667, 0.5285], ["N", 0.8333, 0.1667, 0.5285], ["Ga", 0.0, 0.5, 0.4868], ["Ga", 0.1667, 0.8333, 0.4868], ["Ga", 0.0, 0.0, 0.4868], ["Ga", 0.1667, 0.3333, 0.4868], ["Ga", 0.3333, 0.6667, 0.4868], ["Ga", 0.3333, 0.1667, 0.4868], ["Ga", 0.5, 0.5, 0.4868], ["Ga", 0.6667, 0.8333, 0.4868], ["Ga", 0.5, 0.0, 0.4868], ["Ga", 0.6667, 0.3333, 0.4868], ["Ga", 0.8333, 0.6667, 0.4868], ["Ga", 0.8333, 0.1667, 0.4868], ["N", 0.1667, 0.6667, 0.4732], ["N", 0.3333, 1.0, 0.4732], ["N", 0.1667, 0.1667, 0.4732], ["N", 0.3333, 0.5, 0.4732], ["N", 0.5, 0.8333, 0.4732], ["N", 0.5, 0.3333, 0.4732], ["N", 0.6667, 0.6667, 0.4732], ["N", 0.8333, 1.0, 0.4732], ["N", 0.6667, 0.1667, 0.4732], ["N", 0.8333, 0.5, 0.4732], ["N", 0.0, 0.8333, 0.4732], ["N", 1.0, 0.3333, 0.4732], ["Ga", 0.1667, 0.6667, 0.4315], ["Ga", 0.3333, 1.0, 0.4315], ["Ga", 0.1667, 0.1667, 0.4315], ["Ga", 0.3333, 0.5, 0.4315], ["Ga", 0.5, 0.8333, 0.4315], ["Ga", 0.5, 0.3333, 0.4315], ["Ga", 0.6667, 0.6667, 0.4315], ["Ga", 0.8333, 1.0, 0.4315], ["Ga", 0.6667, 0.1667, 0.4315], ["Ga", 0.8333, 0.5, 0.4315], ["Ga", 0.0, 0.8333, 0.4315], ["Ga", 1.0, 0.3333, 0.4315], ["N", 0.0, 0.5, 0.4179], ["N", 0.1667, 0.8333, 0.4179], ["N", 0.0, 0.0, 0.4179], ["N", 0.1667, 0.3333, 0.4179], ["N", 0.3333, 0.6667, 0.4179], ["N", 0.3333, 0.1667, 0.4179], ["N", 0.5, 0.5, 0.4179], ["N", 0.6667, 0.8333, 0.4179], ["N", 0.5, 0.0, 0.4179], ["N", 0.6667, 0.3333, 0.4179], ["N", 0.8333, 0.6667, 0.4179], ["N", 0.8333, 0.1667, 0.4179], ["Ga", 0.0, 0.5, 0.3762], ["Ga", 0.1667, 0.8333, 0.3762], ["Ga", 0.0, 0.0, 0.3762], ["Ga", 0.1667, 0.3333, 0.3762], ["Ga", 0.3333, 0.6667, 0.3762], ["Ga", 0.3333, 0.1667, 0.3762], ["Ga", 0.5, 0.5, 0.3762], ["Ga", 0.6667, 0.8333, 0.3762], ["Ga", 0.5, 0.0, 0.3762], ["Ga", 0.6667, 0.3333, 0.3762], ["Ga", 0.8333, 0.6667, 0.3762], ["Ga", 0.8333, 0.1667, 0.3762], ["N", 0.1667, 0.6667, 0.3626], ["N", 0.3333, 1.0, 0.3626], ["N", 0.1667, 0.1667, 0.3626], ["N", 0.3333, 0.5, 0.3626], ["N", 0.5, 0.8333, 0.3626], ["N", 0.5, 0.3333, 0.3626], ["N", 0.6667, 0.6667, 0.3626], ["N", 0.8333, 1.0, 0.3626], ["N", 0.6667, 0.1667, 0.3626], ["N", 0.8333, 0.5, 0.3626], ["N", 0.0, 0.8333, 0.3626], ["N", 1.0, 0.3333, 0.3626], ["H", 0.3333, 1.0, 0.3408], ["H", 0.1667, 0.1667, 0.3408], ["H", 0.3333, 0.5, 0.3408], ["H", 0.5, 0.8333, 0.3408], ["H", 0.6667, 0.6667, 0.3408], ["H", 0.6667, 0.1667, 0.3408], ["H", 0.8333, 0.5, 0.3408], ["H", 0.0, 0.8333, 0.3408], ["H", 1.0, 0.3333, 0.3408], ["Ga", 0.0033, 0.4973, 0.0014], ["Ga", 0.1674, 0.8323, 0.0026], ["Ga", 0.0028, 0.998, 0.9999], ["Ga", 0.1722, 0.3352, 0.0048], ["Ga", 0.3401, 0.6721, 0.0028], ["Ga", 0.332, 0.1666, 0.9983], ["Ga", 0.5046, 0.5022, 0.9994], ["Ga", 0.6669, 0.8341, 0.9982], ["Ga", 0.5042, 0.0019, 0.9981], ["Ga", 0.6656, 0.3345, 0.9997], ["Ga", 0.834, 0.6653, 0.9987], ["Ga", 0.8418, 0.1709, 0.9993], ["N", 0.1687, 0.6655, 0.015], ["N", 0.3368, 0.0014, 0.0126], ["N", 0.1667, 0.1633, 0.0144], ["N", 0.3417, 0.5056, 0.0144], ["N", 0.5062, 0.8393, 0.0144], ["N", 0.4982, 0.3323, 0.0133], ["N", 0.671, 0.6703, 0.0129], ["N", 0.8357, 0.0008, 0.012], ["N", 0.6722, 0.1694, 0.0123], ["N", 0.836, 0.5003, 0.0129], ["N", 0.9992, 0.8305, 0.0143], ["N", 0.0023, 0.3331, 0.0154], ["Ga", 0.1667, 0.6662, 0.056], ["Ga", 0.3349, 0.0011, 0.0547], ["Ga", 0.1667, 0.1649, 0.0556], ["Ga", 0.3357, 0.5016, 0.0558], ["Ga", 0.5019, 0.8353, 0.0553], ["Ga", 0.4993, 0.333, 0.0548], ["Ga", 0.6676, 0.6678, 0.0546], ["Ga", 0.8333, 1.0, 0.0544], ["Ga", 0.6674, 0.1669, 0.0544], ["Ga", 0.8335, 0.5004, 0.0548], ["Ga", 0.999, 0.8325, 0.0554], ["Ga", 0.9991, 0.3329, 0.0562], ["N", 0.0, 0.5, 0.0689], ["N", 0.1667, 0.8333, 0.0689], ["N", 0.0, 0.0, 0.0689], ["N", 0.1667, 0.3333, 0.0689], ["N", 0.3333, 0.6667, 0.0689], ["N", 0.3333, 0.1667, 0.0689], ["N", 0.5, 0.5, 0.0689], ["N", 0.6667, 0.8333, 0.0689], ["N", 0.5, 0.0, 0.0689], ["N", 0.6667, 0.3333, 0.0689], ["N", 0.8333, 0.6667, 0.0689], ["N", 0.8333, 0.1667, 0.0689], ["Ga", 0.0, 0.5, 0.1106], ["Ga", 0.1667, 0.8333, 0.1106], ["Ga", 0.0, 0.0, 0.1106], ["Ga", 0.1667, 0.3333, 0.1106], ["Ga", 0.3333, 0.6667, 0.1106], ["Ga", 0.3333, 0.1667, 0.1106], ["Ga", 0.5, 0.5, 0.1106], ["Ga", 0.6667, 0.8333, 0.1106], ["Ga", 0.5, 0.0, 0.1106], ["Ga", 0.6667, 0.3333, 0.1106], ["Ga", 0.8333, 0.6667, 0.1106], ["Ga", 0.8333, 0.1667, 0.1106], ["N", 0.1667, 0.6667, 0.1242], ["N", 0.3333, 1.0, 0.1242], ["N", 0.1667, 0.1667, 0.1242], ["N", 0.3333, 0.5, 0.1242], ["N", 0.5, 0.8333, 0.1242], ["N", 0.5, 0.3333, 0.1242], ["N", 0.6667, 0.6667, 0.1242], ["N", 0.8333, 1.0, 0.1242], ["N", 0.6667, 0.1667, 0.1242], ["N", 0.8333, 0.5, 0.1242], ["N", 0.0, 0.8333, 0.1242], ["N", 1.0, 0.3333, 0.1242], ["Ga", 0.1667, 0.6667, 0.1659], ["Ga", 0.3333, 1.0, 0.1659], ["Ga", 0.1667, 0.1667, 0.1659], ["Ga", 0.3333, 0.5, 0.1659], ["Ga", 0.5, 0.8333, 0.1659], ["Ga", 0.5, 0.3333, 0.1659], ["Ga", 0.6667, 0.6667, 0.1659], ["Ga", 0.8333, 1.0, 0.1659], ["Ga", 0.6667, 0.1667, 0.1659], ["Ga", 0.8333, 0.5, 0.1659], ["Ga", 0.0, 0.8333, 0.1659], ["Ga", 1.0, 0.3333, 0.1659], ["N", 0.0, 0.5, 0.1795], ["N", 0.1667, 0.8333, 0.1795], ["N", 0.0, 0.0, 0.1795], ["N", 0.1667, 0.3333, 0.1795], ["N", 0.3333, 0.6667, 0.1795], ["N", 0.3333, 0.1667, 0.1795], ["N", 0.5, 0.5, 0.1795], ["N", 0.6667, 0.8333, 0.1795], ["N", 0.5, 0.0, 0.1795], ["N", 0.6667, 0.3333, 0.1795], ["N", 0.8333, 0.6667, 0.1795], ["N", 0.8333, 0.1667, 0.1795], ["Ga", 0.0, 0.5, 0.2212], ["Ga", 0.1667, 0.8333, 0.2212], ["Ga", 0.0, 0.0, 0.2212], ["Ga", 0.1667, 0.3333, 0.2212], ["Ga", 0.3333, 0.6667, 0.2212], ["Ga", 0.3333, 0.1667, 0.2212], ["Ga", 0.5, 0.5, 0.2212], ["Ga", 0.6667, 0.8333, 0.2212], ["Ga", 0.5, 0.0, 0.2212], ["Ga", 0.6667, 0.3333, 0.2212], ["Ga", 0.8333, 0.6667, 0.2212], ["Ga", 0.8333, 0.1667, 0.2212], ["N", 0.1667, 0.6667, 0.2348], ["N", 0.3333, 1.0, 0.2348], ["N", 0.1667, 0.1667, 0.2348], ["N", 0.3333, 0.5, 0.2348], ["N", 0.5, 0.8333, 0.2348], ["N", 0.5, 0.3333, 0.2348], ["N", 0.6667, 0.6667, 0.2348], ["N", 0.8333, 1.0, 0.2348], ["N", 0.6667, 0.1667, 0.2348], ["N", 0.8333, 0.5, 0.2348], ["N", 0.0, 0.8333, 0.2348], ["N", 1.0, 0.3333, 0.2348], ["H", 0.3333, 1.0, 0.2565], ["H", 0.1667, 0.1667, 0.2565], ["H", 0.3333, 0.5, 0.2565], ["H", 0.5, 0.8333, 0.2565], ["H", 0.6667, 0.6667, 0.2565], ["H", 0.6667, 0.1667, 0.2565], ["H", 0.8333, 0.5, 0.2565], ["H", 0.0, 0.8333, 0.2565], ["H", 1.0, 0.3333, 0.2565], ["O", 0.0271, 0.9929, 0.6381], ["O", 0.2988, 0.1875, 0.8814], ["Ta", 0.5573, 0.4597, 0.7503], ["O", 0.6318, 0.0045, 0.9113], ["Ta", 0.0923, 0.4235, 0.7357], ["O", 0.6404, 0.8355, 0.9593], ["Ta", 0.2159, 0.232, 0.7835], ["O", 0.3453, 0.7128, 0.9641], ["O", 0.1315, 0.917, 0.8497], ["Er", 0.1768, 0.7976, 0.8777], ["Ta", 0.9152, 0.4724, 0.8876], ["Ta", 0.1886, 0.0482, 0.659], ["O", 0.0385, 0.4906, 0.9623], ["O", 0.8239, 0.1526, 0.6366], ["O", 0.1942, 0.5084, 0.9213], ["O", 0.0642, 0.9947, 0.7014], ["O", 0.8593, 0.876, 0.8508], ["Ta", 0.8748, 0.9308, 0.7121], ["O", 0.6683, 0.3244, 0.6362], ["O", 0.1722, 0.9549, 0.9157], ["O", 0.8779, 0.2045, 0.9593], ["O", 0.7178, 0.5886, 0.8376], ["O", 0.2545, 0.9496, 0.6854], ["O", 0.0307, 0.6609, 0.9173], ["Ta", 0.8216, 0.3828, 0.7608], ["O", 0.6532, 0.4978, 0.6805], ["O", 0.3983, 0.0001, 0.7335], ["O", 0.9214, 0.3206, 0.9079], ["O", 0.324, 0.1423, 0.6326], ["O", 0.1412, 0.3838, 0.6381], ["O", 0.7901, 0.3788, 0.8564], ["O", 0.9319, 0.6529, 0.8703], ["O", 0.0869, 0.1596, 0.852], ["O", 0.9953, 0.5234, 0.6329], ["Er", 0.7092, 0.2024, 0.9334], ["O", 0.2527, 0.1346, 0.8178], ["O", 0.2583, 0.3657, 0.8126], ["Er", 0.6729, 0.0023, 0.6613], ["O", 0.4963, 0.4926, 0.6383], ["O", 0.6506, 0.809, 0.6375], ["O", 0.7764, 0.0267, 0.7064], ["O", 0.4651, 0.3026, 0.9203], ["O", 0.0349, 0.0936, 0.7942], ["O", 0.1797, 0.3315, 0.7543], ["Ta", 0.67, 0.4057, 0.8312], ["O", 0.4848, 0.9721, 0.6381], ["O", 0.4712, 0.244, 0.6789], ["Ta", 0.5824, 0.0375, 0.7254], ["O", 0.8615, 0.8541, 0.7465], ["O", 0.177, 0.344, 0.9667], ["O", 0.4367, 0.343, 0.7767], ["O", 0.715, 0.6056, 0.7711], ["O", 0.1347, 0.7913, 0.9637], ["O", 0.9693, 0.8287, 0.8022], ["O", 0.4769, 0.6986, 0.9076], ["O", 0.8366, 0.6609, 0.9584], ["O", 0.2304, 0.2319, 0.6734], ["Ta", 0.988, 0.8164, 0.9384], ["O", 0.1049, 0.5543, 0.8759], ["O", 0.1174, 0.2054, 0.9196], ["Ta", 0.0408, 0.9942, 0.8304], ["O", 0.0807, 0.8067, 0.7439], ["O", 0.1899, 0.8576, 0.6368], ["Ta", 0.6789, 0.3349, 0.6746], ["O", 0.0765, 0.3594, 0.6991], ["Ta", 0.3138, 0.6068, 0.8842], ["Ta", 0.8005, 0.7112, 0.8723], ["O", 0.4616, 0.8467, 0.6888], ["Ta", 0.1763, 0.6621, 0.9428], ["Ta", 0.9126, 0.726, 0.7705], ["O", 0.3102, 0.79, 0.9153], ["O", 0.3304, 0.6977, 0.6335], ["Ta", 0.0585, 0.3214, 0.9375], ["O", 0.957, 0.4851, 0.7308], ["O", 0.687, 0.1719, 0.7507], ["Ta", 0.2133, 0.9707, 0.7272], ["O", 0.3391, 0.7478, 0.8606], ["O", 0.7655, 0.7833, 0.6883], ["O", 0.761, 0.4193, 0.9132], ["O", 0.5272, 0.6157, 0.7405], ["O", 0.7976, 0.664, 0.6347], ["O", 0.3236, 0.4589, 0.8667], ["O", 0.8926, 0.8209, 0.9064], ["Ta", 0.4146, 0.3765, 0.6799], ["O", 0.9963, 0.9561, 0.9614], ["O", 0.527, 0.0123, 0.959], ["Ta", 0.315, 0.8147, 0.6589], ["Ta", 0.0557, 0.4557, 0.6626], ["O", 0.5364, 0.5114, 0.961], ["Ta", 0.6594, 0.6559, 0.6571], ["Ta", 0.4459, 0.6917, 0.7182], ["O", 0.9303, 0.5703, 0.7793], ["Ta", 0.6205, 0.4603, 0.9328], ["O", 0.4877, 0.321, 0.8414], ["O", 0.4189, 0.3769, 0.7188], ["O", 0.4717, 0.5962, 0.6849], ["O", 0.2658, 0.6032, 0.7331], ["O", 0.2268, 0.1048, 0.7512], ["O", 0.9476, 0.3185, 0.766], ["Ta", 0.2587, 0.152, 0.9208], ["O", 0.6607, 0.3401, 0.9608], ["O", 0.7023, 0.3538, 0.7954], ["O", 0.6299, 0.1439, 0.6901], ["O", 0.2963, 0.1525, 0.9603], ["Ta", 0.5212, 0.8546, 0.9338], ["O", 0.1784, 0.6374, 0.6776], ["O", 0.6608, 0.5844, 0.8992], ["Ta", 0.2857, 0.2808, 0.8474], ["O", 0.6766, 0.3948, 0.735], ["O", 0.8685, 0.3917, 0.6785], ["O", 0.5525, 0.862, 0.7392]]}, "definitions": "The barrier for holes is the channel's valence edge less the insulator's, and that for electrons is the insulator's conduction edge less the channel's. By our own rule, the glass's valence edge passes over one filled level for every 20 anions, which in oxides usually puts it 0.2 to 0.7 eV under the highest, and with nitrogen can put it further. Its conduction edge passes over up to as many empty levels that are spread over fewer than ten atoms.", "run_times": ["r²SCAN and HSE06 on the channel's crystal in our DFT code (4 atoms): 11 s on 16 vCPUs (Intel Xeon).", "melt, quench and vibrations of the glass with PET-MAD, 6 runs (102 atoms): 1,418 to 2,012 s each on 4 vCPUs (AMD EPYC).", "r²SCAN relaxation of the glass in our DFT code, 6 runs (102 atoms): 245 to 783 s each on 16 vCPUs (AMD EPYC, Intel Xeon).", "levels of the glass in our DFT code, once with HSE06 and twice with dielectric-dependent PBE0, 6 runs (102 atoms): 231 to 767 s each on 16 vCPUs (AMD EPYC, Intel Xeon).", "melt and quench of the insulator on the channel with PET-MAD, 10 runs (279 atoms): 890 to 1,611 s each on 16 vCPUs (AMD EPYC, Intel Xeon).", "r²SCAN relaxation of the stack in our DFT code, 10 runs (369 atoms): 392 to 779 s each on 16 vCPUs (AMD EPYC, Intel Xeon)."]}